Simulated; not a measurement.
{"formula": "Sc2Ni3Al9", "space_group": "C2/c", "property": "orbital make-up of the electronic states", "method": {"name": "r²SCAN, with Löwdin's projections of the states", "program": "our DFT code", "known_error": "In our tests on 61 crystals, our DFT code and VASP agreed within 0.05 eV on a centre and 1 point on a share nine times in ten, but another choice of orbitals often changes a share by 10 to 60% of itself, and typically moves a centre by 0.1 eV, or by 0.3 for an early metal's d and 0.7 for a metal's p."}, "notes": ["Our DFT code projects the states on free atoms' orbitals, made orthogonal by Löwdin's method, and our own script averages over energy, so counts and shares are approximate.", "A shell's centre is the mean energy of the middle 80% of its filled states, over all its element's atoms, and its marks are the means around their 10% and 90% points. Its count includes its share of the bonds, so a formally empty shell has one too.", "Energies are from the Fermi level, and states are counted down to −12 eV, or −17 for Sc 3d and Al 3p. A shell may have gaps between its marks, so its centre is a mean and needn't be a level. Weight in a distant band can pull a mark far out, and the centre too.", "Densities of states are of both spins, and are converged to about 5%, except beside narrow peaks and in dips. Those at the Fermi level are averaged over about 0.1 eV, so beside a steep edge they take in its tail.", "The rest of the states lies in shells that aren't named, such as most elements' outer s, or in no orbital, as between the atoms. Most metals' empty p shells aren't projected on, so their neighbours' counts and shares take in part of that weight.", "The d shell of Sc is wide enough to take in part of the neighbours' states, so its weight in the filled states and at the Fermi level can be too high."], "caution": "The crystal's structure or ground state is in some doubt; see the notes after the results.", "structure": {"cell": {"a": 12.693, "b": 7.282, "c": 9.925, "beta": 115.07}, "sites": [["Sc", "8f", 0.1699, 0.0837, 0.2499], ["Ni", "4c", 0.25, 0.25, 0], ["Ni", "8f", 0.0858, 0.2433, 0.5006], ["Al", "4e", 0, 0.3604, 0.25], ["Al", "8f", 0.0587, 0.0768, 0.9253], ["Al", "8f", 0.1028, 0.4131, 0.0527], ["Al", "8f", 0.1088, 0.3101, 0.7482], ["Al", "8f", 0.2281, 0.4143, 0.4281]], "relaxed_in": "r²SCAN", "starting_structure": "a calculated one from the Alexandria database"}, "values": {"filled_shells": {"Sc 3d": {"electrons_per_atom": 2.1, "centre_eV": -2.39, "lower_mark_eV": -5.8, "upper_mark_eV": -0.4}, "Ni 3d": {"electrons_per_atom": 8.9, "centre_eV": -3.08, "lower_mark_eV": -4.3, "upper_mark_eV": -2.0}, "Al 3p": {"electrons_per_atom": 2.3, "centre_eV": -4.34, "lower_mark_eV": -8.5, "upper_mark_eV": -1.5}}, "states_at_the_fermi_level_per_eV_per_atom": 0.41, "mean_states_per_eV_per_atom_in_ranges_from_the_fermi_level": {"−1.5 to 0 eV": 0.24, "−0.3 to 0 eV": 0.26, "0 to 0.3 eV": 0.49, "0 to 1.5 eV": 0.54}, "shares_at_the_fermi_level_percent": {"Sc 3d": 39, "Al 3p": 27, "Ni 3d": 22, "the rest": 12}, "states_at_the_fermi_level_per_eV_per_atom_of_its_element": {"Sc 3d": 1.14, "Ni 3d": 0.42, "Al 3p": 0.18}}, "ground_state": {"method": "r²SCAN", "program": "our DFT code", "energy_above_hull_meV_per_atom": 0, "magnetic_order": "ferromagnetic", "kind_of_order_is_decided_in_this_method": false}, "notes_on_the_results": {"notes": ["Within 1.5 eV of the Fermi level the density of states, per eV and atom and averaged over about 0.1 eV, is highest (0.64) at +1.35 eV. Within 1.5 eV of the Fermi level it is lowest (0.067) at −0.45 eV.", "The remaining notes are on the crystal's structure and ground state.", "The magnetic order is undecided, since the lowest states are too close to rank with confidence. DFT often gives a metal weak moments that the real one lacks, so this one's may not be real."]}, "run_times": {"this_property": ["Our DFT code, r²SCAN single point with density of states (28 atoms, 144 k-points, 1,152-point k-mesh for the density of states, spin-polarised): 4.3 min on 16 vCPUs (AMD EPYC)."]}}